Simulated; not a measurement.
{"formula": "NiCu4Zn", "space_group": "C2/m", "property": "plasma frequency and Fermi velocity", "method": {"name": "r²SCAN", "program": "The DFT code and BoltzTraP2 26.3.1", "known_error": "In our tests on 28 metals, its plasma frequencies missed the measured ones by 13% in the median and were mostly too high, most of all in the magnets Fe and FeSn, at 1.7 and 2.6 times the measured."}, "notes": ["BoltzTraP2 interpolated the bands from 2114 irreducible k-points. The sums over the Fermi surface are at 300 K, without spin–orbit coupling. The plasma frequency is Drude's, unscreened. All electrons are taken to have one mean free path λ, which isn't calculated. Correlations that make electrons heavier are left out."], "structure": {"cell": {"a": 4.394, "b": 7.615, "c": 4.387, "beta": 109.75}, "sites": [["Ni", "2a", 0, 0, 0], ["Cu", "4g", 0, 0.3312, 0], ["Cu", "4h", 0, 0.1653, 0.5], ["Zn", "2d", 0, 0.5, 0.5]], "relaxed_in": "r²SCAN", "starting_structure": "a calculated one from the Alexandria database"}, "values": {"plasma_frequency_eV": 6.7, "rms_fermi_velocity_1e5_m_per_s": 7.32, "resistivity_times_mean_free_path_1e-16_ohm_m2": 8.23, "lowest_plasma_frequency_eV": 6.13, "highest_plasma_frequency_eV": 6.98, "resistivity_times_mean_free_path_along_best_axis_1e-16_ohm_m2": 7.58, "resistivity_times_mean_free_path_along_worst_axis_1e-16_ohm_m2": 9.62}, "ground_state": {"method": "r²SCAN", "program": "dft", "energy_above_hull_meV_per_atom": 43, "magnetic_order": "none"}, "notes_on_the_results": {"notes": ["The plasma frequency is 6.98 eV along b, 6.97 at 4° from [10−1] and 6.13 at 4° from [101], with a root mean square of 6.70. On their own k-mesh, these sums have 0.37 states per eV and atom at the Fermi level.", "The resistivity times λ is 7.58 × 10⁻¹⁶ Ω m² at 4° from [10−1], 7.77 along b and 9.62 at 4° from [101], with a harmonic mean of 8.23."]}, "run_times": {"this_property": ["r²SCAN single point with band energies, 3 runs (6 atoms, 600 k-points): from 23 s to 27 s (both of those: bands at 320 k-points) on 4 vCPUs (AMD EPYC), summing to 77 s.", "r²SCAN single point with band energies, 3 runs (6 atoms, 600 k-points): from 9 s to 14 s (both of those: bands at 1,057 k-points) on 16 vCPUs (AMD EPYC), summing to 35 s.", "BoltzTraP2, band interpolation and Boltzmann transport, 3 runs (6 atoms): from 10 s (4 bands, 286 irreducible k-points) to 23 s (5 bands, 2,114 irreducible k-points) on 4 vCPUs (Intel Xeon), summing to 45 s.", "Together these used 17 vCPU-minutes."]}}